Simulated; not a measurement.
{"formula": "K2UHfN4", "space_group": "P2/m", "property": "orbital make-up of the electronic states", "method": {"name": "r²SCAN, with Löwdin's projections of the states", "program": "our DFT code", "known_error": "In our tests on 61 crystals, our DFT code and VASP agreed within 0.05 eV on a centre and 1 point on a share nine times in ten, but another choice of orbitals often changes a share by 10 to 60% of itself, and typically moves a centre by 0.1 eV, or by 0.3 for an early metal's d and 0.7 for a metal's p."}, "notes": ["Our DFT code projects the states on free atoms' orbitals, made orthogonal by Löwdin's method, and our own script averages over energy, so counts and shares are approximate.", "A shell's centre is the mean energy of the middle 80% of its filled states, over all its element's atoms, and its marks are the means around their 10% and 90% points. Its count includes its share of the bonds, so a formally empty shell has one too.", "What a shell has below the lowest energy that is counted, as in the 2s bands of N, O and F, is left out, so its count can be short.", "Energies are from the valence-band top, and states are counted down to −12 eV, or −17 for K 3p. A shell may have gaps between its marks, so its centre is a mean and needn't be a level. Weight in a distant band can pull a mark far out, and the centre too.", "In reality the 5f states of U are much changed by spin–orbit coupling and by correlation, which are left out, so their figures are only a rough guide.", "The shares of the highest filled and the lowest empty state are means over any states that are degenerate with them. Those within 0.3 eV can differ, since a flatter band nearby can outweigh that state.", "The rest of the states lies in shells that aren't named, such as most elements' outer s, or in no orbital, as between the atoms. Most metals' empty p shells aren't projected on, so their neighbours' counts and shares take in part of that weight.", "The d shell of U is wide enough to take in part of the neighbours' states, so its weight in the filled states can be too high.", "These states are calculated without spin–orbit coupling, which would split Hf 5d.", "The remaining notes are on the crystal's structure and ground state.", "In our tests against measurement, r²SCAN bound U₂N₃ too strongly, by 0.12 to 0.15 eV per atom, though it had UN's formation energy right.", "The gap in r²SCAN is typically 20 to 30% too narrow, by our tests.", "With spin–orbit coupling a gap in r²SCAN is usually too narrow, so it needn't be nearer the real one than the gap without."], "values": {"filled_shells": {"K 3p": {"electrons_per_atom": 6.0, "centre_eV": -14.19, "lower_mark_eV": -14.8, "upper_mark_eV": -13.6}, "U 6d": {"electrons_per_atom": 2.0, "centre_eV": -3.11, "lower_mark_eV": -4.5, "upper_mark_eV": -1.6}, "U 5f": {"electrons_per_atom": 2.6, "centre_eV": -1.63, "lower_mark_eV": -3.4, "upper_mark_eV": -0.7}, "Hf 5d": {"electrons_per_atom": 2.0, "centre_eV": -2.73, "lower_mark_eV": -6.4, "upper_mark_eV": -1.3}, "N 2p": {"electrons_per_atom": 4.0, "centre_eV": -2.16, "lower_mark_eV": -3.7, "upper_mark_eV": -0.7}}, "shares_within_0.3_eV_of_the_valence_band_top_percent": {"N 2p": 77, "U 5f": 14, "Hf 5d": 1, "U 6d": 1, "the rest": 7}, "shares_within_0.3_eV_of_the_conduction_band_bottom_percent": {"U 5f": 92, "Hf 5d": 2, "N 2p": 2, "the rest": 3}, "shares_of_the_highest_filled_state_percent": {"N 2p": 61, "U 5f": 31, "the rest": 8}, "shares_of_the_lowest_empty_state_percent": {"U 5f": 84, "Hf 5d": 7, "N 2p": 3, "the rest": 5}}, "structure": {"cell": {"a": 5.757, "b": 3.447, "c": 6.657, "beta": 106.7}, "sites": [["K", "1a", 0, 0, 0], ["K", "1e", 0.5, 0.5, 0], ["U", "1f", 0, 0.5, 0.5], ["Hf", "1g", 0.5, 0, 0.5], ["N", "2m", 0.2195, 0, 0.6654], ["N", "2n", 0.2695, 0.5, 0.3358]], "relaxed_in": "r²SCAN", "starting_structure": "a calculated one from the Alexandria database"}, "ground_state": {"method": "r²SCAN", "program": "our DFT code", "energy_above_hull_meV_per_atom": 0, "magnetic_order": "none"}, "notes_on_the_results": {"notes": ["The highest energy at which K 3p holds most of the states is −13.71 eV, with no empty range between that and the next filled states."]}, "run_times": {"this_property": ["Our DFT code, r²SCAN single point with density of states (8 atoms, 140 k-points, 1,440-point k-mesh for the density of states): 22 s on 16 vCPUs (Intel Xeon)."]}}